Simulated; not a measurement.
{"formula": "Y3BS2", "space_group": "Fddd", "property": "optical response and colour of a metal", "method": {"name": "r²SCAN", "program": "dft", "known_error": "In our tests on 21 metals, its reflectance near 633 nm missed the measured one by 4 percentage points in the median, but by 19 to 28 in copper, TiN and AuAl₂, and in an earlier test by 38 in VN."}, "notes": ["The spectrum is that of independent particles, without local fields or spin–orbit coupling. The free electrons' damping isn't calculated, but taken as 0.1 eV. The transitions between bands are smeared by 0.1 eV, and their lifetimes, which would smooth peaks and dips, are left out.", "A reflectance is a flat surface's at normal incidence, and the colour is that of its mirror reflection in daylight. They and ε are means over polarisations. The film is free-standing and has that mean ε, and the sunlight is AM1.5G. The sphere is far smaller than the wavelength, and a value for a range is a mean over photon energy."], "caution": "Some of these results are doubtful; see the notes after them.", "values": {"unscreened_plasma_energy_of_free_electrons_eV": null, "polarisation_of_plasmon_and_onset": "none, as they are those of the mean ε", "lowest_plasmon_eV": null, "interband_onset_eV": null, "reflectance_percent": {"450 nm": 26, "550 nm": 27, "633 nm": 34, "650 nm": 35}, "permittivity_at_633_nm": {"ε1": 2.2, "ε2": 7.9}, "interband_ε2": {"0.5 eV": 27, "0.75 eV": 19, "1 eV": 15, "1.25 eV": 13, "1.5 eV": 11, "2 eV": 7.5, "3 eV": 5.5, "5 eV": 6.1}, "colour_CIELAB": {"L*": 60, "a*": 7, "b*": 5, "C*": 8}, "sunlight_absorbed_by_an_opaque_piece_percent": 64, "daylight_through_a_10_nm_film_percent": 55, "width_of_hyperbolic_range_eV": 0.0, "absorption_of_a_small_sphere_in_water_um2_per_um3": {"400 to 700 nm": 17, "700 to 1350 nm": 8.9}, "mean_interband_ε2_from_800_to_2500_nm": 16}, "structure": {"origin_choice": 2, "cell": {"a": 7.834, "b": 11.02, "c": 23.212}, "sites": [["Y", "16e", 0.351, 0.125, 0.125], ["Y", "32h", 0.1142, 0.3633, 0.2128], ["B", "16g", 0.125, 0.125, 0.0413], ["S", "16g", 0.125, 0.125, 0.3778], ["S", "16g", 0.125, 0.125, 0.5445]], "relaxed_in": "r²SCAN", "starting_structure": "a calculated one from the Alexandria database"}, "ground_state": {"method": "r²SCAN", "program": "dft", "energy_above_hull_meV_per_atom": 23, "magnetic_order": "none"}, "notes_on_the_results": {"notes": ["In this method it is a semimetal, whose few free carriers depend on how the Fermi level is smeared. Their plasma energy comes out about 1.1 eV (0.9 along a, 1.1 along b and 1.2 along c), which is too rough to count as a value, and the plasmon gets none either.", "The mean ε₂ of the transitions between bands is already over 1 at 0.3 eV, the lowest energy that is looked at, so no onset is given.", "At 633 nm, depending on the polarisation, it reflects 33% along a, 35% along b and 33% along c, a contrast of 3 points by the unrounded values.", "Between 0.5 and 5 eV, a small sphere of it in water absorbs with its most prominent peak at 2.24 eV, where its cross-section for each volume is 19 μm² per μm³ and ε is 2.3 + 5.8i for the polarisation that absorbs most. By 5 eV that cross-section has risen further, to 35. The sphere's plasmon needs ε₁ near −3.5 and a small ε₂.", "From 7.75 eV to 7.89 eV, ε₁ is negative for one polarisation and positive for another. But to count as hyperbolic it has to be larger in size than ε₂ in both, and no such range is 0.05 eV wide. Within that stretch it comes nearest at 7.83 eV, where ε is 0.20 + 6.9i along a, −0.25 + 6.5i along b and 0.27 + 6.7i along c.", "The remaining notes are on the crystal's structure and ground state.", "The ground state's bands, in r²SCAN, touch or overlap only slightly, and that functional can close a real gap."]}, "run_times": {"this_property": ["r²SCAN single point with independent-particle optics (24 atoms, 135 k-points, 299 bands, k·p interpolation between the k-points): 1.8 min on 16 vCPUs (AMD EPYC)."]}}